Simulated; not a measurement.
{"formula": "Li2BaCaP2", "space_group": "P-3m1", "property": "lattice thermal conductivity", "of": {"temperature_K": 300}, "method": {"name": "the phonons' Boltzmann equation with three-phonon, four-phonon and isotope scattering, and wave-like tunnelling between branches, on forces from r²SCAN", "program": "The DFT code, phono3py 4.13 and FourPhonon 1.3, with our own scripts for the force constants", "known_error": "In our test of r²SCAN near 300 K on 7 crystals with such strongly damped phonons, it was typically a factor of 1.4 from the measured value, and mostly too low."}, "notes": ["The crystal is taken as perfectly ordered, and any mixing of its elements on one kind of site, as in a solid solution, would usually lower the conductivity, and greatly if their masses differ widely.", "The conductivity is a mean over directions, for the perfect lattice as it is at 0 K, whether or not that survives to this temperature.", "The force constants were fitted to the forces in 124 randomly displaced supercells, with Born charges found by perturbation theory with r²SCAN.", "The strongest bonds set the cubic forces' share, which says little of a loosely held atom.", "The carriers' medians are weighted by the heat that each mode carries, and that of the free path needn't be the product of the other two. These medians follow whichever modes still carry the heat, so more scattering can raise them.", "Branches are counted from the lowest at each wavevector.", "The phonons' mesh has 2,025 wavevectors, and a listed mode's share of the heat is that of all its equivalent wavevectors together. The modes nearest Γ also stand for the longer waves that the mesh misses, so their shares, and those of the lowest frequencies, depend on the mesh. The four-phonon rates are sampled at random, so the lifetime and share of a mode that is scattered mostly that way can be far off.", "Tunnelling between branches is in the conductivity, and is left out of the shares of the heat and of the medians.", "Wavevectors q are in the reciprocal axes of the conventional cell."], "caution": "Some of these results are doubtful; see the notes after them.", "values": {"conductivity_W_per_m_K": 1.6, "conductivity_by_axis_W_per_m_K": {"a": 1.8, "b": 1.8, "c": 1.1}, "isotopically_pure_conductivity_W_per_m_K": 1.6, "conductivity_in_100_nm_grains_W_per_m_K": 1.2, "conductivity_by_axis_within_one_100_nm_grain_W_per_m_K": {"a": 1.4, "b": 1.4, "c": 0.79}, "frequency_below_which_heat_is_carried_in_100_nm_grains_cm-1": {"50%": 59, "90%": 216}, "percent_of_heat_by_the_lowest_three_branches_in_100_nm_grains": 62, "lattice_thermal_diffusivity_mm2_per_s": 0.93, "isochoric_heat_capacity_MJ_per_m3_K": 1.68, "heat_carriers": {"median_free_path_nm": 19, "median_speed_km_per_s": 2.7, "median_lifetime_ps": 7.8, "percent_of_heat_capacity_that_carries_half_the_heat": 0.49}, "frequency_below_which_heat_is_carried_cm-1": {"50%": 41, "90%": 204}, "percent_of_heat_by_frequency_cm-1": {"0 to 25": 17, "25 to 50": 40, "50 to 75": 13, "75 to 100": 6, "100 to 125": 5, "125 to 150": 3, "150 to 175": 2, "175 to 200": 4, "200 to 225": 5, "225 to 250": 4, "over 250": 2}, "percent_of_heat_by_branch": {"1": 18, "2": 27, "3": 27, "4": 5, "5": 4, "6": 2, "7 to 18": 17}, "modes_that_carry_the_most_heat": [{"branch": 3, "at": "q = (1/15, 0, 0)", "equivalent_wavevectors": 6, "frequency_cm-1": 32, "speed_km_per_s": 5.2, "lifetime_ps": 36, "percent_of_heat": 12.5}, {"branch": 2, "at": "q = (1/15, 0, 0)", "equivalent_wavevectors": 6, "frequency_cm-1": 20, "speed_km_per_s": 3.3, "lifetime_ps": 28, "percent_of_heat": 4.0}, {"branch": 1, "at": "q = (1/15, 0, 0)", "equivalent_wavevectors": 6, "frequency_cm-1": 19, "speed_km_per_s": 3.3, "lifetime_ps": 28, "percent_of_heat": 3.9}, {"branch": 2, "at": "q = (0, 1/15, 1/9)", "equivalent_wavevectors": 6, "frequency_cm-1": 27, "speed_km_per_s": 3.3, "lifetime_ps": 27, "percent_of_heat": 3.1}, {"branch": 3, "at": "q = (1/15, 0, 1/9)", "equivalent_wavevectors": 6, "frequency_cm-1": 41, "speed_km_per_s": 4.7, "lifetime_ps": 11, "percent_of_heat": 2.6}, {"branch": 3, "at": "q = (0, 1/15, 1/9)", "equivalent_wavevectors": 6, "frequency_cm-1": 38, "speed_km_per_s": 4.5, "lifetime_ps": 11, "percent_of_heat": 2.3}, {"branch": 3, "at": "q = (0, 0, 1/9)", "equivalent_wavevectors": 2, "frequency_cm-1": 21, "speed_km_per_s": 4.5, "lifetime_ps": 30, "percent_of_heat": 2.2}, {"branch": 2, "at": "q = (1/15, 1/15, 1/9)", "equivalent_wavevectors": 12, "frequency_cm-1": 36, "speed_km_per_s": 2.8, "lifetime_ps": 15, "percent_of_heat": 2.0}], "heat_capacity_weighted_anharmonic_linewidth_percent_of_frequency": 5.1, "cubic_forces_at_classical_thermal_displacements_percent_of_harmonic": 16, "four_phonon_percent_of_heat_carrying_phonons_scattering": 20, "tunnelling_percent_of_conductivity": 11}, "structure": {"cell": {"a": 4.421, "c": 7.825}, "sites": [["Li", "2d", "1/3", "2/3", 0.3202], ["Ba", "1a", 0, 0, 0], ["Ca", "1b", 0, 0, 0.5], ["P", "2d", "1/3", "2/3", 0.7155]], "relaxed_in": "r²SCAN", "starting_structure": "a calculated one from the Alexandria database"}, "ground_state": {"method": "r²SCAN", "program": "dft", "energy_above_hull_meV_per_atom": 5, "magnetic_order": "none"}, "notes_on_the_results": {"notes": ["The conductivity would be 31% higher without four-phonon scattering, and unchanged in the relaxation-time approximation.", "Our own correction for the longest sound waves, which phono3py's mesh samples poorly, gives 14% of the conductivity.", "The grains' walls are taken to scatter every phonon. The conductivity in grains includes 0.17 W/(m K) of tunnelling, which was calculated again with the walls' scattering added to the modes' widths. The values by axis within one grain include tunnelling.", "Tunnelling isn't calculated again for the mean values without four-phonon scattering and with one isotope of each element, but is held at 0.17 W/(m K).", "By the fitted force constants, the lowest optical mode at Γ is 82 cm⁻¹, moving the atoms mostly perpendicular to c, with 45% of its kinetic energy on Ba, 27% on Ca and 22% on P; and the lowest mode of the waves that double the cell, at M, is 33 cm⁻¹, with 45% of its kinetic energy on Ba, 23% on Li, 22% on Ca and 10% on P. Under 40 cm⁻¹ the fit can be off by tens of cm⁻¹, and can hide a weak instability. A mode can be low because its atoms are heavy, so these shares needn't show which atom is held most loosely.", "At 300 K its phonons are strongly damped. Heat then also shifts their frequencies, which is left out, and can change the value by a third or more.", "A separate calculation of its harmonic spectrum, by frozen waves, found no imaginary mode at its own wavevectors.", "The remaining notes are on the crystal's structure and ground state.", "At its size, the gap in r²SCAN is typically 20 to 40% too narrow, by our tests, and can be under half the real one."]}, "run_times": {"this_property": ["Drawing of randomly displaced supercells: 1 s on 4 vCPUs (AMD EPYC).", "r²SCAN single point, 122 runs: from 9 s (24 atoms, 2×2×2 k-mesh) to 33 s (30 atoms, 12 k-points) on 4 vCPUs (Intel Xeon), summing to 35 min.", "r²SCAN single point, 6 runs: from 6 s (18 atoms, 54 k-points) to 16 s (30 atoms, 16 k-points) on 16 vCPUs (Intel Xeon), summing to 66 s.", "r²SCAN DFPT permittivity and Born charges with their ground state (6 atoms, 196 k-points, 600-point k-mesh for the density and further k-points of its own for the field's response): 26 s on 16 vCPUs (Intel Xeon).", "phono3py and FourPhonon, phonon Boltzmann transport with three-phonon scattering and randomly sampled four-phonon processes, after a fit of force constants to given forces (6 atoms, 2,025 three-phonon q-points): 2.1 min on 16 vCPUs (AMD EPYC).", "Together these used 3.3 vCPU-hours."]}}